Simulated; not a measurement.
{"formula": "MgPd6Sb2", "space_group": "P-62m", "property": "electric field gradients and quadrupole couplings", "method": {"name": "r²SCAN", "program": "our DFT code", "known_error": "In our tests on 74 crystals, 83 quadrupole couplings of various elements lay typically 10% from the measured ones, and within 25% four times in five, though small ones can be far off."}, "notes": ["The gradients are for atoms at rest. Vzz is the tensor's principal value of largest size. A coupling is the size of eQVzz/h, for the isotope's tabulated quadrupole moment Q (Stone, IAEA, INDC(NDS)-0833, 2021). A site's number counts its element's sites in the structure's order.", "Spin–orbit coupling is left out, which can move the gradients at and beside Sb. In our tests it moved some heavy elements' by next to nothing, and Bi's in Bi₂Se₃ by over half."], "caution": "Some of these results are doubtful; see the notes after them.", "values": {"sites": {"Mg": {"Vzz_1e21_V_per_m2": 0.57, "asymmetry": 0.0, "isotope": "25Mg", "quadrupole_coupling_size_MHz": 2.74, "highest_NQR_line_MHz": 0.823}, "Pd1": {"Vzz_1e21_V_per_m2": 2.67, "asymmetry": 0.93, "isotope": "105Pd", "quadrupole_coupling_size_MHz": 42.5, "highest_NQR_line_MHz": 11.4}, "Pd2": {"Vzz_1e21_V_per_m2": 4.22, "asymmetry": 0.6, "isotope": "105Pd", "quadrupole_coupling_size_MHz": 67.4, "highest_NQR_line_MHz": 19.0}, "Sb": {"Vzz_1e21_V_per_m2": 17.7, "asymmetry": 0.0, "Vzz_axis": "along c", "isotope": "121Sb", "quadrupole_coupling_size_MHz": 232, "highest_NQR_line_MHz": 69.6}}}, "structure": {"cell": {"a": 7.349, "c": 3.196}, "sites": [["Mg", "1a", 0, 0, 0], ["Pd", "3f", 0.3712, 0, 0], ["Pd", "3g", 0.7122, 0, 0.5], ["Sb", "2d", "1/3", "2/3", 0.5]], "relaxed_in": "r²SCAN", "starting_structure": "a calculated one from the Alexandria database"}, "ground_state": {"method": "r²SCAN", "program": "our DFT code", "energy_above_hull_meV_per_atom": 62, "magnetic_order": "none"}, "notes_on_the_results": {"notes": ["By Löwdin's projections, Sb's p orbital along the axis of Vzz holds 1.00 electrons, and the two across it 1.16 each on average. These counts move charge from anions to cations, so they compare only between sites with like neighbours, and to about 0.03 electron. In our tests an imbalance of under 0.2 electron followed the gradient poorly.", "The gradient at Pd1 and Pd2 is what is left of large parts that cancel. In our repeats of gradients over 0.3 × 10²¹ V/m² that passed our other checks, our DFT code's and VASP's sizes differed by over a quarter at 3 of 36 sites of Pd and 12 of 55 of Pt.", "At Mg, Pd1 and Pd2, a coarser mesh of k-points may change the gradient by up to a quarter, or by 0.04 × 10²¹ V/m² where it is small.", "Where the asymmetry is near 1, Vzz's sign and axis say little."]}, "run_times": {"this_property": ["Our DFT code, r²SCAN single point with electric field gradients (9 atoms, 3,146 k-points): 12 s on 16 vCPUs (AMD EPYC).", "Our DFT code, r²SCAN single point with electric field gradients (9 atoms, 1,620 k-points): 50 s on 4 vCPUs (Intel Xeon).", "Our DFT code, r²SCAN single point (9 atoms, 784 k-points): 51 s on 4 vCPUs (Intel Xeon).", "Together these used 9.9 vCPU-minutes."]}}